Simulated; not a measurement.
{"formula": "Nb2CoGe", "space_group": "P2_1/m", "property": "magnetic ground state among collinear orders", "method": {"name": "r²SCAN", "program": "dft", "known_error": "On metals of V to Ni other than oxides and halides in our tests, it told rightly whether a magnet has a net moment or is an antiferromagnet in 82 of 96, made strong magnets' net moments 14% too large on average, and gave moments to 13 of 22 that have no magnetic order. Its competing phases and elements may have used any of our builds. Put on one zero, their energies agreed within 0.13 meV per atom in nine of ten, but about one magnetic run in fifty ended in another state."}, "notes": ["The moments are spins alone, and a site's is that within a sphere whose radius is about 0.4 of its atom's shortest bond.", "r²SCAN puts the magnetic metals Cr, Fe and Co too low in energy beside many of their compounds, so one that has been made can seem unstable, most of all where that element is among its competing phases.", "Plain r²SCAN's moments in the antiferromagnetic metals that we tested were about right where the measured ones are large, but 1 to 2 μB too high where those are about 2 μB or less. Plain r²SCAN also gives moments, small or large, to many metals that have no magnetic order."], "caution": "Some of these results are doubtful; see the notes after them.", "structure": {"cell": {"a": 5.124, "b": 3.657, "c": 7.139, "beta": 111.12}, "sites": [["Nb", "2e", 0.2034, 0.25, 0.4197], ["Nb", "2e", 0.7334, 0.25, 0.9313], ["Co", "2e", 0.1322, 0.25, 0.8024], ["Ge", "2e", 0.6319, 0.25, 0.2899]], "relaxed_in": "r²SCAN", "starting_structure": "a calculated one from the Alexandria database"}, "values": {"magnetic_order": "antiferromagnetic", "kind_of_order_is_decided_in_this_method": true, "net_moment_μB_per_formula_unit": 0.0, "site_moments_μB": {"Co": [1.28, -1.28, 1.25, -1.25]}, "list_of_orders": [{"order": "the ground state's order (spins opposed in all of the Co–Co pairs at 3.67 Å, half at 5.13 Å, all at 7.07 Å and half at 7.12 Å)", "energy_meV_per_magnetic_atom": -19.7}, {"order": "spins opposed in all of the Co–Co pairs at 3.67 Å, all at 5.13 Å, all at 7.07 Å and none at 7.12 Å", "energy_meV_per_magnetic_atom": -18.2}, {"order": "spins opposed in all of the Co–Co pairs at 3.67 Å, all at 5.13 Å, none at 7.07 Å and all at 7.12 Å", "energy_meV_per_magnetic_atom": -16.3}, {"order": "spins opposed in all of the Co–Co pairs at 3.67 Å, none at 5.13 Å, none at 7.07 Å and none at 7.12 Å", "energy_meV_per_magnetic_atom": -15.6}, {"order": "parallel spins", "energy_meV_per_magnetic_atom": 0}]}, "ground_state": {"method": "r²SCAN", "program": "dft", "energy_above_hull_meV_per_atom": 105}, "notes_on_the_results": {"notes": ["By their coarse meshes of k-points, the list's energies can be several meV off.", "Spins are opposed in all of the Co–Co pairs at 3.66 Å and in half at 3.99 Å.", "This is the lowest state found from 16 collinear starts. The list's distances and energies, per Co, are from rougher runs with fewer k-points, on the structure relaxed from parallel spins. With the two compared states relaxed and with the full k-points, this state lies 33 meV per Co below parallel spins. The list leaves out further states, from −15.4 up.", "In its magnetic order, a distortion shifts atoms by up to 0.02 Å, which is averaged out in the structure that is given."]}}